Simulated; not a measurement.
{"formula": "La4AsSe3", "space_group": "Cmmm", "property": "plasma frequency and Fermi velocity", "method": {"name": "r²SCAN+rVV10", "program": "The DFT code and BoltzTraP2 26.3.1", "known_error": "In our tests on 28 metals, its plasma frequencies missed the measured ones by 13% in the median and were mostly too high, most of all in the magnets Fe and FeSn, at 1.7 and 2.6 times the measured."}, "notes": ["BoltzTraP2 interpolated the bands from 7456 irreducible k-points. The sums over the Fermi surface are at 300 K, without spin–orbit coupling. The plasma frequency is Drude's, unscreened. All electrons are taken to have one mean free path λ, which isn't calculated. Correlations that make electrons heavier are left out."], "values": {"plasma_frequency_eV": 4.39, "rms_fermi_velocity_1e5_m_per_s": 6.63, "resistivity_times_mean_free_path_1e-16_ohm_m2": 17.6, "lowest_plasma_frequency_eV": 4.26, "highest_plasma_frequency_eV": 4.54, "resistivity_times_mean_free_path_along_best_axis_1e-16_ohm_m2": 17.0, "resistivity_times_mean_free_path_along_worst_axis_1e-16_ohm_m2": 18.1}, "structure": {"cell": {"a": 8.634, "b": 12.224, "c": 4.314}, "sites": [["La", "4g", 0.2561, 0, 0], ["La", "4j", 0, 0.2536, 0.5], ["As", "2c", 0.5, 0, 0.5], ["Se", "2d", 0, 0, 0.5], ["Se", "4e", 0.25, 0.25, 0]], "relaxed_in": "r²SCAN+rVV10", "starting_structure": "a calculated one from the Alexandria database"}, "ground_state": {"method": "r²SCAN+rVV10", "program": "dft", "energy_above_hull_meV_per_atom": 0, "magnetic_order": "none"}, "notes_on_the_results": {"notes": ["The plasma frequency is 4.54 eV along c, 4.37 along b and 4.26 along a, with a root mean square of 4.39. On their own k-mesh, these sums have 0.48 states per eV and atom at the Fermi level.", "The resistivity times λ is 17.0 × 10⁻¹⁶ Ω m² along c, 17.8 along b and 18.1 along a, with a harmonic mean of 17.6.", "The remaining notes are on the crystal's structure and ground state.", "An estimate puts this formula's other structure higher. It rests on a stored DFT result in the DFT code's r²SCAN, shifted by a fit to the scale of the DFT code's r²SCAN+rVV10. Only the shift depends on a structure that a learned potential relaxed."]}, "run_times": {"this_property": ["r²SCAN+rVV10 single point with band energies, 15 runs (8 atoms, 224 k-points): from 12 s (bands at 64 k-points) to 60 s (bands at 1,864 k-points) on 16 vCPUs (AMD EPYC), summing to 7.5 min.", "BoltzTraP2, band interpolation and Boltzmann transport, 5 runs (8 atoms, 4 bands): from 4 s (64 irreducible k-points) to 44 s (2,662 irreducible k-points) on 4 vCPUs (AMD EPYC), summing to 66 s.", "BoltzTraP2, band interpolation and Boltzmann transport (8 atoms, 4 bands, 7,456 irreducible k-points): 3.1 min on 32 vCPUs (AMD EPYC).", "Together these used 3.7 vCPU-hours."]}}